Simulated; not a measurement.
{"formula": "Na3OsH7", "space_group": "P4_2/mnm", "property": "electric field gradients and quadrupole couplings", "method": {"name": "r²SCAN", "program": "dft", "known_error": "These runs use's own PAW data, which differ from the ground state's."}, "notes": ["The gradients are for atoms at rest. Vzz is the tensor's principal value of largest size. A coupling is the size of eQVzz/h, for the isotope's tabulated quadrupole moment Q (Stone, IAEA, INDC(NDS)-0833, 2021). A site's number counts its element's sites in the structure's order.", "Spin–orbit coupling is left out, which can move the gradients at and beside Os. In our tests it moved some heavy elements' by next to nothing, and Bi's in Bi₂Se₃ by over half.", "We haven't compared a gradient at Os with measurement, so the known error doesn't cover it.", "Our tests had no ²H.", "The remaining notes are on the crystal's structure and ground state.", "The gap in r²SCAN is typically 20 to 30% too narrow, by our tests.", "With spin–orbit coupling a gap in r²SCAN is usually too narrow, so it needn't be nearer the real one than the gap without."], "values": {"sites": {"Na1": {"Vzz_1e21_V_per_m2": 0.96, "asymmetry": 0.5, "isotope": "23Na", "quadrupole_coupling_size_MHz": 2.41, "highest_NQR_line_MHz": 1.25}, "Na2": {"Vzz_1e21_V_per_m2": 1.65, "asymmetry": 0.62, "isotope": "23Na", "quadrupole_coupling_size_MHz": 4.14, "highest_NQR_line_MHz": 2.2}, "Os": {"Vzz_1e21_V_per_m2": -11.1, "asymmetry": 0.64, "Vzz_axis": "at right angles to c (towards a neighbouring H)", "isotope": "189Os", "quadrupole_coupling_size_MHz": 231, "highest_NQR_line_MHz": 123}, "H1": {"Vzz_1e21_V_per_m2": 1.24, "asymmetry": 0.03, "isotope": "2H", "quadrupole_coupling_size_MHz": 0.086, "highest_NQR_line_MHz": 0.065}, "H2": {"Vzz_1e21_V_per_m2": 1.07, "asymmetry": 0.08, "isotope": "2H", "quadrupole_coupling_size_MHz": 0.074, "highest_NQR_line_MHz": 0.057}, "H3": {"Vzz_1e21_V_per_m2": 1.42, "asymmetry": 0.13, "isotope": "2H", "quadrupole_coupling_size_MHz": 0.098, "highest_NQR_line_MHz": 0.077}, "H4": {"Vzz_1e21_V_per_m2": 1.17, "asymmetry": 0.15, "isotope": "2H", "quadrupole_coupling_size_MHz": 0.081, "highest_NQR_line_MHz": 0.064}}}, "structure": {"cell": {"a": 9.504, "c": 5.251}, "sites": [["Na", "4f", 0.117, 0.117, 0], ["Na", "8i", 0.2003, 0.4669, 0], ["Os", "4g", 0.2014, 0.7986, 0], ["H", "4g", 0.3256, 0.6744, 0], ["H", "8i", 0.0684, 0.675, 0], ["H", "8j", 0.2586, 0.2586, 0.2029], ["H", "8j", 0.3972, 0.3972, 0.3033]], "relaxed_in": "r²SCAN", "starting_structure": "a calculated one from the Materials Project"}, "ground_state": {"method": "r²SCAN", "program": "dft", "energy_above_hull_meV_per_atom": 0, "magnetic_order": "none"}, "notes_on_the_results": {"notes": ["By Löwdin's projections in the DFT code, Os's d orbitals hold 7.30 electrons, and dxy + dx²−y² − (dxz + dyz)/2 − dz² is −0.58, with z along the axis of Vzz. These counts move charge from anions to cations, so they compare only between sites with like neighbours, and to about 0.03 electron. A positive imbalance makes Vzz more positive, but uneven p orbitals, which aren't counted, often outweigh it."]}, "run_times": {"this_property": ["r²SCAN single point with electric field gradients (44 atoms, 80 k-points): 43 s on 4 vCPUs (Intel Xeon).", "r²SCAN single point (44 atoms, 80 k-points): 10 s on 16 vCPUs (AMD EPYC).", "Together these used 5.5 vCPU-minutes."]}}